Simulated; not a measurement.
{"formula": "V3Se4S2", "space_group": "P-6m2", "property": "band gap", "method": {"name": "HSE06, without phonons or spin–orbit coupling", "program": "dft", "known_error": "In our tests HSE06 left no gap in two magnets that are measured to have one of about 1 eV or more."}, "notes": ["The calculation keeps the crystal's symmetry, so it could miss a gap that needs orbitals or charges to order, or atoms to pair.", "The remaining notes are on the crystal's structure and ground state.", "r²SCAN+rVV10 can give a metal moments that are too large, or that the real one lacks, and can choose the wrong order."], "caution": "The crystal's structure or ground state is in some doubt; see the notes after the results.", "values": {"band_gap_eV": 0.0}, "structure": {"cell": {"a": 3.28, "c": 19.421}, "sites": [["V", "1a", 0, 0, 0], ["V", "2h", "1/3", "2/3", 0.3202], ["Se", "2g", 0, 0, 0.2381], ["Se", "2g", 0, 0, 0.4024], ["S", "2h", "1/3", "2/3", 0.075]], "relaxed_in": "r²SCAN+rVV10", "starting_structure": "a calculated one from the Alexandria database"}, "ground_state": {"method": "r²SCAN+rVV10", "program": "dft", "energy_above_hull_meV_per_atom": 47, "band_gap_eV": 0.0, "magnetic_order": "antiferromagnetic", "kind_of_order_is_decided_in_this_method": false}, "notes_on_the_results": {"notes": ["The valence and conduction bands overlap, by at least 0.18 eV.", "The remaining notes are on the crystal's structure and ground state.", "The magnetic order is undecided, since the lowest states are too close to rank with confidence.", "The V ions lie on a symmetry axis and, by a rough count from the net moment, may have their d level partly filled, and no run started from a Jahn–Teller distortion that alternates from ion to ion. So r²SCAN+rVV10 could have missed a gap that needs such a distortion, or an order of the orbitals or charges.", "The ground state's bands, in r²SCAN+rVV10, touch or overlap only slightly, and that functional can close a real gap."]}, "run_times": {"this_property": ["HSE06 single point with band energies, 2 runs (18 atoms, 64 k-points, bands at 5 k-points, spin-polarised): 8.2 to 15 min each on 32 vCPUs.", "PBEsol+U single point (18 atoms, 25 k-points, spin-polarised): 36 s on 4 vCPUs (Intel Xeon 6975P-C).", "PBEsol+U search for the lowest filling of the orbitals (18 atoms, 25 k-points, spin-polarised, light settings): 5.0 min on 16 vCPUs (AMD EPYC).", "PBEsol+U single point (18 atoms, 25 k-points, spin-polarised): 28 s on 4 vCPUs (Intel Xeon 6975P-C).", "Together these used 14 vCPU-hours."]}}